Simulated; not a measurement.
{"film": "amorphous Ga–Zn oxide (Ga:Zn = 1:2)", "defect": "one added H", "method": "Plane-wave PAW DFT in VASP 6.6.1, with the potentials In_d, Ga_d_GW, Zn, O and H, at 450 eV, in a periodic amorphous cell of about 72 metal atoms, made self-consistent at the one k-point (¼, ¼, ¼). Each run begins with a rough one in PBEsol, which in a charged cell gives a BRMIX warning, as it starts from neutral atoms. Every run is a single point at a structure that r²SCAN relaxed in our DFT code, in a cell that a learned potential had quenched. A defect's structure is a minimum from a search about one site. It needn't be the lowest there, nor its charge the stable one. The cell has one defect for about 100 O, and a uniform background cancels any charge. Its O are matched to the perfect film's by the least movement, which also names any vacant site, and a distance from the defect is from the nearest of that site and its H. r²SCAN and LAK are meta-GGAs, and HSE06 is a screened hybrid. A quadrupole coupling, as NMR sees it, is C_Q = eQV_zz/h, where V_zz is the largest principal value in size of the electric field gradient at the nucleus, with the atoms at rest and no spin. η is that tensor's asymmetry, from 0 to 1, and near 1 the sign of C_Q means little. Q is 2.85783 for ²H, −25.58 for ¹⁷O, 772 for ¹¹⁵In, 107 for ⁷¹Ga and 122 for ⁶⁷Zn, in mb (Pyykkö, Mol. Phys. 116, 1328, 2018), the last good to 8%. The cores are frozen, so their polarisation is left out. The atoms described are any H, any hydroxyl's O, the nearest metal to any H on metal and, where electrons are trapped, the nearby metal or pair of metals whose spheres gain most s electrons in r²SCAN. Beside an H, those must also match the metals that hold the electrons in our DFT code. If that leaves no O or no metal, the most changed one is added, which is that within 4 Å whose 1s level the defect moves most, up or down. In, Ga and Zn count as bonded to O within 2.65, 2.35 and 2.5 Å, and to H within 2.45, 2.2 and 2.25, and H to O within 1.3.", "film's_making": "The film is modelled by 7 cubic, periodic and stoichiometric cells of 156 atoms, with no surface and no hydrogen of their own. A learned potential cooled each from a melt, at 30 K/ps from 1,900 to 700 K, at no pressure. Most compositions were cooled more slowly, but those like this one then tend to crystallise. 1 more of this film's cells was dropped for beginning to crystallise. r²SCAN relaxed the cells to zero pressure, though a cube keeps a shear stress of about 1 GPa, and aged them: it put a vacancy (neutral, and +2) or a proton at each O, or a hydride beside each metal atom, relaxed, undid that and relaxed again, and kept any form that was over 0.04 eV lower with no O–O or metal–metal bond. A wider search can still find lower ones. A sputtered or ALD film isn't made so, and its structure may differ.", "known_errors": "Against PySCF's r²SCAN with all electrons in 11 small molecules, the gradients at In, Ga and Zn were on average 10 to 12% too small with the usual potentials, and 2 to 4% with semicore ones, which free the next s and p shells. With either they were about 4% too small at O, and 3% too large at H. In four cells of amorphous InGaZnO₄, semicore potentials raised In's by 10%, Ga's by 9% and Zn's by 4%. No value here is corrected for that. In five defects' cells with the usual potentials, a cutoff of 600 eV or four k-points moved an element's in r²SCAN by under 1% on average. No larger cell was tried, and no second code has repeated a film.", "lab_check": "Against seven measured couplings of Zn, Ga and O in crystalline oxides and hydroxides, r²SCAN's median miss was 20%, which misses our bar of 15%, LAK's 20% and HSE06's 18%. r²SCAN's were 20 to 26% too small at three Ga, 43% at the one Zn, and up to 17% too large at three O. With semicore potentials, which we tried afterwards, its median miss was 18%. We found none at In or H, or in a film.", "series": "Quadrupole couplings: added H atoms in amorphous Ga–Zn oxide (Ga:Zn = 1:2)", "cell": {"name": "cell 4, site 75, from a later search", "atoms_with_no_defect": "Ga24 Zn48 O84", "side_Å": 12.56, "film's_density_g/cm³": 5.14}, "charge": "−1", "hydrogen_is": "H on metal", "atoms_within_4_Å_of_the_defect_or_described_below,_by_their_numbers_in_this_cell,_xyz_in_Å": "H 156: 0.00 0.00 0.00; Zn 51: 1.61 -0.54 0.06; Ga 10: -0.87 0.90 -1.18; O 131: -1.17 -0.74 -2.07; O 75: 0.52 2.32 -0.90; O 90: -0.35 1.88 1.79; Ga 6: 1.20 2.26 0.88; Zn 38: -0.77 -2.14 1.55; O 118: 1.32 -2.16 1.17; O 123: -2.47 1.33 -0.32; O 143: 2.53 0.98 0.82; O 88: 2.13 -1.05 -1.73; Zn 45: 0.54 -1.44 -2.67; O 114: -2.46 -1.81 0.65; Ga 18: -2.03 2.42 1.12; Zn 60: 0.11 0.57 3.33; Zn 44: -2.53 -1.88 -1.29; O 92: -0.43 -3.30 -0.85; O 129: -0.43 -1.35 3.27; O 72: -1.56 1.76 -2.79; Ga 2: 1.19 -3.52 -0.08", "about_this_form": ["The perfect film here is a lower form of the cell, to which the search for this defect led.", "This form came from a search for H on metal, which usually isn't the lowest at this charge: in r²SCAN a hydroxyl beside a metal–metal bond is often lower."], "nuclei": [{"nucleus": "²H of atom 156", "is": "an H on metal", "neighbours_(and_how_many_O_each_metal_has)": "Zn at 1.70 Å (3 O), Ga at 1.72 Å (4 O); nearest O at 2.50 and 2.55 Å", "C_Q_MHz": {"r²SCAN": 0.065, "LAK": 0.067, "HSE06": 0.068}, "η": {"r²SCAN": 0.24, "LAK": 0.22, "HSE06": 0.26}}, {"nucleus": "¹⁷O of atom 72", "is": "the most changed O within 4 Å", "neighbours_(and_how_many_O_each_metal_has)": "Zn at 1.94 Å (4 O), Ga at 1.95 Å (4 O), Zn at 1.99 Å (4 O), Zn at 2.06 Å (5 O)", "from_the_defect_Å": 3.65, "in_the_perfect_film": "Ga at 1.85 Å (4 O), Zn at 1.93 Å (4 O), Zn at 1.96 Å (4 O), Zn at 2.19 Å (5 O)", "moved_from_there_Å": 0.29, "in_the_perfect_film_in_r²SCAN": {"C_Q_MHz": -2.73, "η": 0.65}, "C_Q_MHz": {"r²SCAN": 2.23, "LAK": 2.11, "HSE06": 2.33}, "η": {"r²SCAN": 0.53, "LAK": 0.57, "HSE06": 0.52}}, {"nucleus": "⁶⁷Zn of atom 51", "is": "the nearest metal to an H on metal", "neighbours": "O at 1.93, 1.93 and 1.99 Å; H at 1.70 Å; nearest metal Ga at 2.95 Å", "from_the_defect_Å": 1.7, "in_the_perfect_film": "O at 1.87, 1.89 and 1.93 Å; nearest metal Ga at 2.98 Å", "moved_from_there_Å": 0.4, "in_the_perfect_film_in_r²SCAN": {"C_Q_MHz": 58.1, "η": 0.15}, "C_Q_MHz": {"r²SCAN": 15.4, "LAK": 15.2, "HSE06": 15.3}, "η": {"r²SCAN": 0.64, "LAK": 0.64, "HSE06": 0.67}}], "other_atoms_within_4_Å": {"columns": "the atom (and its neighbours), its distance from the defect in Å, C_Q in MHz in the perfect film in r²SCAN, the same here in r²SCAN, LAK and HSE06, and η here in r²SCAN", "rows": ["Ga 10 (4 O and 1 H, was 4 O) 1.72 -12.2 9.3 9.4 9.5 0.60", "O 131 (GaZn3, was GaZn2) 2.49 4.59 2.92 2.84 2.94 0.46", "O 75 (Ga3) 2.55 5.78 5.43 5.03 5.66 0.11", "O 90 (Ga2Zn) 2.62 5.28 5.74 5.42 5.88 0.57", "Ga 6 (4 O) 2.70 22.2 15.4 15.3 15.9 0.62", "Zn 38 (4 O) 2.75 -19.9 -19.9 -20.1 -20.5 0.72", "O 118 (GaZn3) 2.79 -1.72 1.70 1.62 1.76 0.71", "O 123 (Ga2Zn) 2.82 5.99 3.19 2.99 3.32 0.35", "O 143 (GaZn2) 2.83 5.39 4.06 3.78 4.19 0.48", "O 88 (GaZn2) 2.94 4.30 4.13 3.83 4.23 0.45", "Zn 45 (4 O) 3.08 27.7 25.4 26.0 26.0 0.61", "O 114 (GaZn2) 3.13 5.20 5.42 5.06 5.57 0.26", "Ga 18 (4 O) 3.35 -15.1 -16.1 -16.0 -16.8 0.66", "Zn 60 (4 O) 3.38 14.4 -14.5 -14.6 -15.0 0.99", "Zn 44 (4 O) 3.40 19.6 21.6 22.0 22.2 0.45", "O 92 (GaZn2) 3.43 3.52 2.98 2.85 3.06 0.92", "O 129 (GaZn2) 3.56 5.01 5.06 4.78 5.23 0.79", "Ga 2 (4 O) 3.71 -15.6 13.7 13.8 14.2 0.79"]}, "run_times": ["r²SCAN ground state, with core levels and field gradients, in VASP, 2 runs (156 to 157 atoms): 558 to 572 s each on 16 vCPUs (AMD EPYC, Intel Xeon).", "LAK ground state, with core levels and field gradients, in VASP (157 atoms): 1,136 s on 16 vCPUs (AMD EPYC).", "HSE06 ground state, with core levels and field gradients, in VASP (157 atoms): 2,501 s on 16 vCPUs (Intel Xeon)."]}